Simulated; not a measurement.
{"formula": "RhTaO4", "space_group": "Cmmm", "property": "band gap", "method": {"name": "HSE06, without phonons or spin–orbit coupling, but for the values that name the coupling", "program": "dft", "known_error": "In our tests on 13 compounds of Ru, Rh or Os without moments, to which it gave under 2.3 eV, HSE06's gap was always wider than the measured one, by 0.35 eV on average."}, "notes": ["The change that spin–orbit coupling makes to the gap is from HSE06 made self-consistent with it.", "Coordinates of k are in the reciprocal axes of the conventional cell.", "The remaining notes are on the crystal's structure and ground state.", "The ground state's two gaps alone don't show whether spin–orbit coupling has inverted the bands."], "caution": "The crystal's structure or ground state is in some doubt; see the notes after the results.", "structure": {"cell": {"a": 6.508, "b": 6.59, "c": 3.12}, "sites": [["Rh", "2a", 0, 0, 0], ["Ta", "2c", 0.5, 0, 0.5], ["O", "4h", 0.1983, 0, 0.5], ["O", "4i", 0, 0.309, 0]], "relaxed_in": "r²SCAN", "starting_structure": "a calculated one from the Materials Project"}, "values": {"band_gap_eV": 1.21, "gap_type": "direct", "valence_top_at": "zone-boundary point k = (0, 1, 0)", "conduction_bottom_at": "zone-boundary point k = (0, 1, 0)", "least_direct_gap_eV": 1.21, "band_gap_with_spin_orbit_eV": 1.27, "least_direct_gap_with_spin_orbit_eV": 1.27}, "ground_state": {"method": "r²SCAN", "program": "dft", "energy_above_hull_meV_per_atom": 53, "band_gap_eV": 0.0, "band_gap_with_spin_orbit_eV": 0.09, "magnetic_order": "none"}, "notes_on_the_results": {"notes": ["The structure was relaxed as a metal's, since r²SCAN leaves it no gap.", "The remaining notes are on the crystal's structure and ground state.", "The crystal lies 53 meV per atom above another structure of this formula, one from our own calculations in space group P-42_1m.", "The ground state's bands, in r²SCAN, touch or overlap only slightly, and that functional can close a real gap."]}, "run_times": {"this_property": ["HSE06 single point with band energies (6 atoms, 216 k-points, bands at 5 k-points): 15 s on 16 vCPUs (Intel Xeon).", "HSE06+SOC single point with band energies (6 atoms, 216 k-points, bands at 1 k-point): 60 s on 16 vCPUs (Intel Xeon).", "Together these used 20 vCPU-minutes."]}}